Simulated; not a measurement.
{"formula": "Zn3BeTe4", "space_group": "P-43m", "property": "Seebeck coefficient against doping and temperature", "of": {"carriers": "electrons"}, "method": {"name": "Boltzmann equation at a constant relaxation time, on HSE06's bands with spin–orbit coupling, as our own script fitted them to its levels and r²SCAN's", "program": "The DFT code and BoltzTraP2 26.3.1"}, "notes": ["BoltzTraP2 interpolated the bands from 119 k-points that symmetry leaves distinct, and misses further points near the edges by about 2 meV.", "Each mass is that of one parabolic band with as many electrons and the same conductivity or Seebeck coefficient.", "While one sign of carrier conducts, the coefficient depends on how the relaxation time changes with energy, and not on its length. The second set of values has scattering in proportion to the density of states, which in doped crystals missed measurements by more, nearly always falling short, and sometimes had the wrong sign.", "Doping only moves the Fermi level in the static crystal's bands, which is crude at 10²¹ per cm³. Phonon drag and polarons are left out, and whether the crystal can be so doped or so heated isn't calculated.", "The remaining notes are on the crystal's structure and ground state.", "The gap in r²SCAN+rVV10 is typically 20 to 30% too narrow, by our tests.", "With spin–orbit coupling a gap in r²SCAN+rVV10 is usually too narrow, so it needn't be nearer the real one than the gap without."], "caution": "Some of these results are doubtful; see the notes after them.", "structure": {"cell": {"a": 5.972}, "sites": [["Zn", "3c", 0, 0.5, 0.5], ["Be", "1a", 0, 0, 0], ["Te", "4e", 0.2393, 0.2393, 0.2393]], "relaxed_in": "r²SCAN+rVV10", "starting_structure": "a calculated one, made by putting other elements into a structure from the Materials Project or the Crystallography Open Database and relaxing it with the learned potential PET-OMat"}, "values": {"net_doping_per_cm3": [1e+18, 1e+19, 1e+20, 1e+21], "seebeck_coefficient_microvolt_per_K": {"300 K": [-472, -283, -134, -55], "600 K": [-609, -413, -232, -103], "900 K": [-687, -490, -300, -142]}, "seebeck_coefficient_with_scattering_by_density_of_states_microvolt_per_K": {"300 K": [-366, -180, -59, -27], "600 K": [-496, -301, -134, -52], "900 K": [-577, -380, -198, -78]}, "conductivity_over_relaxation_time_1e18_per_ohm_m_s": {"300 K": [0.091, 0.9, 8.0, 64], "600 K": [0.077, 0.77, 7.3, 64], "900 K": [0.07, 0.7, 6.8, 63]}, "fermi_level_above_the_conduction_band_bottom_eV": {"300 K": [-0.07, 0.0, 0.08, 0.27], "600 K": [-0.21, -0.09, 0.04, 0.25], "900 K": [-0.39, -0.21, -0.02, 0.23]}, "conductivity_mass_in_electron_masses": {"300 K": [0.31, 0.31, 0.35, 0.44], "600 K": [0.37, 0.37, 0.39, 0.44], "900 K": [0.4, 0.4, 0.41, 0.45]}, "seebeck_mass_in_electron_masses": {"300 K": [0.85, 0.89, 1.1, 1.9], "600 K": [1.2, 1.2, 1.4, 1.9], "900 K": [1.5, 1.5, 1.6, 1.9]}, "highest_power_factor_over_relaxation_time_1e10_W_per_m_K2_s": {"300 K": 19, "600 K": 67, "900 K": 130}, "doping_at_that_power_factor_per_cm3": {"300 K": 1e+21, "600 K": 1e+21, "900 K": 1e+21}, "seebeck_coefficient_at_that_power_factor_microvolt_per_K": {"300 K": -55, "600 K": -103, "900 K": -142}, "with_a_coefficient_of_at_least_100_microvolt_per_K": {"highest_power_factor_over_relaxation_time_1e10_W_per_m_K2_s": {"300 K": 16}, "doping_at_that_power_factor_per_cm3": {"300 K": 2e+20}, "seebeck_coefficient_at_that_power_factor_microvolt_per_K": {"300 K": -101}}, "gap_of_these_bands_eV": 2.47}, "ground_state": {"method": "r²SCAN+rVV10", "program": "dft", "energy_above_hull_meV_per_atom": 12, "magnetic_order": "none"}, "notes_on_the_results": {"notes": ["The bands are r²SCAN's, corrected by a fit to HSE06's own levels at 34 k-points. Near the edges the fit misses a point that is left out of it by about 5 meV, on average.", "The bands have a gap of 2.47 eV, against a gap of 2.04 eV in r²SCAN with spin–orbit coupling.", "Within 0.3 eV of their bottom, the conduction bands have minima at R (one valley, shared by 3 bands), at Γ (one valley, shared by 3 bands, 0.04 eV higher) and at Γ (one valley, shared by 3 bands, 0.21 eV higher). Valleys with a barrier of under 15 meV between them count as one.", "The highest power factor is sought among the dopings of 10¹⁷ to 10²¹ per cm³ that give the coefficient the carriers' own sign, and leave the Fermi level within 0.5 eV of the gap. At 300, 600 and 900 K it is still rising at one of those limits. At 300 K its coefficient is under 100 μV/K in size, so the carriers' own conduction of heat would leave a poor thermoelectric."], "on_the_method": {"known_error": "In our only tests with gaps over 1 eV in r²SCAN, on three oxides and TiCoSb, whose gaps reach 2.2 eV, it fell short of all 14 measured coefficients, typically by a third."}}, "run_times": {"this_property": ["r²SCAN single point, 2 runs (8 atoms): 6 s (54 k-points) and 8 s (256 k-points) on 4 vCPUs (AMD EPYC).", "r²SCAN single point with band energies, 2 runs (8 atoms, 54 k-points): 5 s (bands at 4 k-points) and 8 s (bands at 19 k-points) on 4 vCPUs (AMD EPYC).", "r²SCAN+SOC single point with band energies, 3 runs (8 atoms, 54 k-points): from 14 s (bands at 19 k-points) to 30 s (bands at 54 k-points) on 16 vCPUs (AMD EPYC), summing to 69 s.", "r²SCAN+SOC single point with band energies, 2 runs (8 atoms, 54 k-points): 21 s (bands at 4 k-points) and 23 s (bands at 9 k-points) on 4 vCPUs (AMD EPYC).", "Gaussian-process model of a hybrid's correction to the bands, 3 runs: 1 to 2 s each on 4 vCPUs (AMD EPYC), summing to 5 s.", "HSE06+SOC single point with band energies, 2 runs (8 atoms, 3×3×3 k-mesh, light settings): 2.7 min (bands at 12 k-points) and 3.9 min (bands at 18 k-points) on 16 vCPUs (AMD EPYC).", "BoltzTraP2, band interpolation and Boltzmann transport (8 atoms, 22 bands, 119 irreducible k-points): 12 s on 4 vCPUs (AMD EPYC).", "BoltzTraP2, band interpolation and search for valleys (8 atoms, 22 bands, 119 irreducible k-points): 9 s on 4 vCPUs (AMD EPYC).", "Together these used 2.2 vCPU-hours."]}}